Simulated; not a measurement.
{"formula": "Sc4Rh2ZnGa", "space_group": "R-3m", "property": "optical response and colour of a metal", "method": {"name": "r²SCAN", "program": "dft", "known_error": "In our tests on 21 metals, its reflectance near 633 nm missed the measured one by 4 percentage points in the median, but by 19 to 28 in copper, TiN and AuAl₂, and in an earlier test by 38 in VN."}, "notes": ["The spectrum is that of independent particles, without local fields or spin–orbit coupling. The free electrons' damping isn't calculated, but taken as 0.1 eV. The transitions between bands are smeared by 0.1 eV, and their lifetimes, which would smooth peaks and dips, are left out.", "A reflectance is a flat surface's at normal incidence, and the colour is that of its mirror reflection in daylight. They and ε are means over polarisations. The film is free-standing and has that mean ε, and the sunlight is AM1.5G. The sphere is far smaller than the wavelength, and a value for a range is a mean over photon energy. The dip is the lowest clear local minimum from 390 to 750 nm, and its place is only rough.", "The lowest plasmon is taken as the first energy at which ε₁ rises through zero with an ε₂ under 2, or under 5 if that zero is sharp. The strongest peak of energy loss can lie far higher. Over 8 eV ε₁ often grazes zero, so the plasmon can be many eV wide, and another zero could have counted. Its energy hasn't been tested against measurement."], "values": {"unscreened_plasma_energy_of_free_electrons_eV": 4.51, "polarisation_of_plasmon_and_onset": "none, as they are those of the mean ε", "lowest_plasmon_eV": 13.5, "interband_onset_eV": null, "reflectance_percent": {"450 nm": 39, "550 nm": 28, "633 nm": 37, "650 nm": 40}, "permittivity_at_633_nm": {"ε1": -0.48, "ε2": 6.5}, "dip_in_reflectance": {"wavelength_nm": 530, "reflectance_percent": 28}, "interband_ε2": {"0.5 eV": 57, "0.75 eV": 56, "1 eV": 25, "1.25 eV": 11, "1.5 eV": 6.7, "2 eV": 6.2, "3 eV": 11, "5 eV": 13}, "plasmonic_quality_−ε1/ε2_at_633_nm": 0.07, "colour_CIELAB": {"L*": 62, "a*": 10, "b*": -10, "C*": 14}, "sunlight_absorbed_by_an_opaque_piece_percent": 43, "daylight_through_a_10_nm_film_percent": 52, "width_of_hyperbolic_range_eV": 0.0, "absorption_of_a_small_sphere_in_water_um2_per_um3": {"400 to 700 nm": 18, "700 to 1350 nm": 9.5}, "mean_interband_ε2_from_800_to_2500_nm": 29}, "structure": {"cell": {"a": 4.629, "c": 22.7}, "sites": [["Sc", "6c", 0, 0, 0.1241], ["Sc", "6c", 0, 0, 0.3742], ["Rh", "6c", 0, 0, 0.2496], ["Zn", "3a", 0, 0, 0], ["Ga", "3b", 0, 0, 0.5]], "relaxed_in": "r²SCAN", "starting_structure": "a calculated one from the Alexandria database"}, "ground_state": {"method": "r²SCAN", "program": "dft", "energy_above_hull_meV_per_atom": 53, "magnetic_order": "none"}, "notes_on_the_results": {"notes": ["The mean ε₁ first rises through zero at 1.99 eV, but with an ε₂ of 6.5 that is too damped to count as a plasmon. The lowest zero that is sharp, or has little loss, is the plasmon at 13.50 eV.", "Up to 8 eV, the mean ε₂ of the transitions between bands has local peaks of 15 at 3.6 eV and 16 at 4.8 eV. It is already over 1 at 0.3 eV, the lowest energy that is looked at, so no onset is given. A clear window, in which it stays under 1 just above the plasmon, is looked for only where the plasmon lies under 5 eV.", "Between 0.5 and 5 eV, a small sphere of it in water absorbs with its most prominent peak at 1.82 eV, where its cross-section for each volume is 28 μm² per μm³ and ε is −2.3 + 6.7i. By 5 eV that cross-section has risen further, to 39. The sphere's plasmon needs ε₁ near −3.5 and a small ε₂."]}, "run_times": {"this_property": ["r²SCAN single point with independent-particle optics (8 atoms, 500 k-points, 125 bands, k·p interpolation between the k-points): 78 s on 4 vCPUs (AMD EPYC)."]}}